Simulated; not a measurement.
{"formula": "Hf5ZrCo6", "space_group": "Immm", "property": "magnetic ground state among collinear orders", "method": {"name": "r²SCAN", "program": "dft", "known_error": "On metals of V to Ni other than oxides and halides in our tests, it told rightly whether a magnet has a net moment or is an antiferromagnet in 82 of 96, made strong magnets' net moments 14% too large on average, and gave moments to 13 of 22 that have no magnetic order. Its competing phases and elements may have used any of our builds. Put on one zero, their energies agreed within 0.13 meV per atom in nine of ten, but about one magnetic run in fifty ended in another state."}, "notes": ["The moments are spins alone, and a site's is that within a sphere whose radius is about 0.4 of its atom's shortest bond.", "A label such as Hf1 counts that element's sites, in the structure's order.", "The values with spin–orbit coupling rest on a further run, with no atom moved and the spins started along c. All the others leave it out.", "The polarisation is averaged over about 0.1 eV.", "Moments that are too large can reverse the polarisation's sign, as they do in iron.", "r²SCAN puts the magnetic metals Cr, Fe and Co too low in energy beside many of their compounds, so one that has been made can seem unstable, most of all where that element is among its competing phases.", "In our tests r²SCAN made most magnetic metals' net moments too large, a few by over half. A weak moment can be several times too large, and even a large one may not be real."], "caution": "Some of these results are doubtful; see the notes after them.", "structure": {"cell": {"a": 4.492, "b": 6.354, "c": 13.479}, "sites": [["Hf", "2a", 0, 0, 0], ["Hf", "4i", 0, 0, 0.3326], ["Hf", "4j", 0.5, 0, 0.1665], ["Zr", "2d", 0.5, 0, 0.5], ["Co", "4h", 0, 0.2522, 0.5], ["Co", "8l", 0, 0.249, 0.1675]], "relaxed_in": "r²SCAN", "starting_structure": "a calculated one from the Alexandria database"}, "values": {"magnetic_order": "ferromagnetic", "kind_of_order_is_decided_in_this_method": true, "net_moment_μB_per_formula_unit": 5.85, "magnetisation_T": 0.35, "site_moments_μB": {"Hf1": -0.19, "Hf2": -0.18, "Hf3": -0.18, "Zr": -0.19, "Co1": 1.46, "Co2": 1.45}, "spin_polarisation_at_fermi_level_percent": 58, "with_spin_orbit": {"sizes_of_spin_moments_μB": {"Hf": 0.19, "Zr": 0.2, "Co": 1.45}, "net_spin_moment_μB_per_formula_unit": 5.81}, "without_it_on_the_same_k_points": {"sizes_of_spin_moments_μB": {"Hf": 0.19, "Zr": 0.2, "Co": 1.45}, "net_spin_moment_μB_per_formula_unit": 5.82}, "list_of_orders": [{"order": "parallel spins", "energy_meV_per_magnetic_atom": 0}, {"order": "spins opposed in half of the Co1–Co1 pairs at 3.15 Å, 1/6 of the Co2–Co2 pairs at 3.16 Å and 1/3 of the Co1–Co2 pairs at 4.48 Å", "energy_meV_per_magnetic_atom": 40}, {"order": "spins opposed in none of the Co1–Co1 pairs at 3.15 Å, 2/3 of the Co2–Co2 pairs at 3.16 Å and 1/3 of the Co1–Co2 pairs at 4.48 Å", "energy_meV_per_magnetic_atom": 62}, {"order": "spins opposed in all of the Co1–Co1 pairs at 3.15 Å, 1/3 of the Co2–Co2 pairs at 3.16 Å and 2/3 of the Co1–Co2 pairs at 4.48 Å", "energy_meV_per_magnetic_atom": 104}]}, "ground_state": {"method": "r²SCAN", "program": "dft", "energy_above_hull_meV_per_atom": 2}, "notes_on_the_results": {"notes": ["By their coarse meshes of k-points, the list's energies can be several meV off.", "This is the lowest state found from 19 collinear starts. The list's distances and energies, per Co, are from rougher runs with fewer k-points, on the structure relaxed from parallel spins. With the two compared states relaxed and with the full k-points, the best other state lies 31 meV per Co higher. The best other state turns over less often than the simplest orders do, as with two layers up and two down, or unevenly, as with one spin in four. Against parallel spins, the lowest of the simplest lies at +99 meV per Co with the full k-points. The list leaves out further states, from +93 up."]}}